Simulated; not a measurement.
{"material": "amorphous As₃₅Ge₁₃Se₅₂", "family": "infrared chalcogenide glasses", "design": {"base": "Se", "second": "As", "second_percent": 35, "third": "Ge", "third_percent": 13, "fourth": null, "fourth_percent": 0}, "nominal_atomic_percent": {"As": 35.0, "Ge": 13.0, "Se": 52.0}, "method": "One cell of this glass, which learned potentials quenched from the melt and DFT then relaxed. One cell's values scatter about the glass's. The melts were cooled under a load, which was chosen to bring six trial glasses near their measured densities. So fast a quench leaves more disorder than a real glass has, and the composition may really crystallise or unmix. VASP then calculated the cells in r²SCAN+rVV10 at one k-point, without spin. A cell counts as relaxed if no force is over 0.15 eV/Å. A learned potential proposes how the ions follow a strain or a field, and directions in which it slides are pinned. That can leave one cell's modulus a fifth too high. The moduli are Voigt's averages, an upper bound. Neighbours are counted within 0.4 Å of the sum of their covalent radii but not across four-membered rings, and their means are over the atoms. The mean bond length averages each kind of bond's median. The formation energy is from the elements' crystals and molecules, whose runs had their own cutoff and k-meshes, with no correction. The electrons' responses are plain r²SCAN's. The spectrum is of independent electrons on a finer mesh, with the empty bands raised by HSE06's shift. Tauc's line is fitted where α is 100,000 to 400,000 per cm. The index is at 1550 nm, from that spectrum alone. The index leaves out the defects' absorption, below the Tauc gap or under 0.25 eV in r²SCAN. A nearly gapless cell's index can be a fifth from the others'.", "check_against_measurements": {"summary": "Against measurements on chalcogenide films and glasses, this method's mean error, and its root-mean-square error in a change, were: density 3% low and 4% (32 cases, and 1 with no value); Young's modulus 14% low and 20% (32 cases); index 7% high and 11% (18 cases); dielectric constant κ 4% high and 24% (8 cases, and 2 with no value); Tauc gap 22% low and 29% (27 cases). Over amorphous materials of all sorts, they were 1% high and 2% for 50 bond lengths, and 1% high and 13% for 53 coordination numbers. Between like materials the Tauc gap did no better than predicting no change. There were too few cases to judge dielectric constant κ. No formation energy or thermal conductivity was compared.", "properties": {"density": {"bar": "met", "least_change_taken_as_resolved": "10%"}, "Young's modulus": {"bar": "missed, with an error in a change of 20%, against a bar of 13% and 44% for predicting no change", "least_change_taken_as_resolved": "22%"}, "refractive index": {"bar": "missed, with an error in a change of 11%, against a bar of 3.5% and 22% for predicting no change", "least_change_taken_as_resolved": "13%"}, "mean bond length": {"bar": "missed, with an error in a change of 2.7% among films, against a bar of 2% and 22% for predicting no change", "least_change_taken_as_resolved": "4%"}, "mean coordination number": {"bar": "missed, with an error in a change of 13% (15% among films), against a bar of 10% and 69% for predicting no change", "least_change_taken_as_resolved": "17%"}}, "failed": {"Tauc gap, between like materials": "an error in a change of 29%, against a bar of 9% and 24% for predicting no change"}}, "atoms_in_the_cell": {"As": 34, "Ge": 13, "Se": 51}, "density_g_per_cm3": 4.475, "youngs_modulus_gpa": 21.677, "mean_coordination": 2.612, "mean_bond_length_angstrom": 2.424, "formation_energy_ev_per_atom": -0.083, "static_dielectric_constant": 10.93, "refractive_index": 2.881, "tauc_gap_ev": 1.485, "bulk_modulus_gpa": 16.02, "shear_modulus_gpa": 8.504, "electronic_dielectric_constant": 8.226, "hse06_gap_between_levels_at_gamma_ev": 0.812, "failures": [], "structure_from_the_learned_potential": {"cubic_cell_side_angstrom": 14.062, "positions_angstrom": {"As": [[9.088, 8.423, 3.009], [5.639, 6.845, 9.088], [9.524, 12.844, 2.167], [13.485, 8.673, 12.41], [3.793, 7.057, 7.395], [3.308, 8.213, 11.17], [7.294, 11.625, 4.887], [5.031, 0.28, 3.911], [8.625, 4.764, 8.01], [12.45, 1.119, 5.766], [9.631, 12.418, 4.592], [13.405, 7.093, 10.459], [0.233, 0.071, 10.46], [4.009, 9.379, 6.626], [11.21, 9.194, 7.803], [2.943, 0.018, 5.323], [10.681, 1.911, 7.357], [8.475, 6.347, 13.052], [6.498, 13.408, 9.104], [10.665, 9.185, 5.315], [7.808, 9.806, 6.523], [11.019, 1.745, 3.811], [12.048, 1.209, 11.01], [4.778, 10.637, 14.053], [11.003, 13.184, 10.145], [4.36, 12.669, 6.831], [0.62, 10.071, 6.563], [11.969, 2.879, 9.23], [8.644, 7.911, 11.106], [5.23, 8.467, 12.815], [2.216, 6.43, 1.507], [4.831, 2.745, 3.893], [11.767, 13.891, 2.398], [7.904, 1.856, 1.227]], "Ge": [[12.387, 5.316, 13.323], [2.038, 12.693, 12.599], [8.711, 10.098, 13.965], [8.164, 1.12, 11.616], [0.919, 5.236, 11.021], [2.151, 13.43, 2.153], [2.863, 3.019, 2.447], [5.535, 4.324, 6.634], [10.137, 2.417, 0.134], [10.678, 6.687, 5.164], [5.473, 4.867, 0.547], [0.081, 2.637, 8.174], [13.853, 7.823, 4.262]], "Se": [[9.762, 2.872, 11.852], [4.445, 13.735, 1.676], [10.516, 10.858, 1.243], [13.172, 7.284, 0.294], [9.141, 13.04, 11.675], [10.982, 4.485, 0.974], [0.269, 7.677, 6.594], [3.807, 2.806, 6.049], [7.719, 3.613, 6.059], [10.829, 5.418, 7.187], [5.374, 4.469, 8.992], [1.741, 9.316, 12.66], [10.104, 9.502, 12.153], [5.007, 6.32, 5.484], [13.914, 3.033, 5.853], [7.075, 9.635, 3.359], [6.739, 9.384, 11.238], [11.437, 6.022, 11.214], [5.904, 10.01, 8.019], [2.389, 10.247, 8.223], [6.977, 11.705, 0.028], [12.459, 5.989, 3.725], [1.968, 12.199, 4.158], [11.883, 0.789, 0.212], [4.295, 12.123, 12.224], [1.674, 8.387, 2.879], [0.519, 11.804, 10.98], [0.822, 0.332, 8.188], [6.361, 5.386, 12.412], [7.767, 7.973, 0.711], [7.728, 6.982, 7.871], [7.394, 4.167, 1.782], [1.067, 1.475, 2.273], [0.02, 3.785, 12.708], [1.004, 12.093, 0.582], [10.081, 13.738, 8.009], [12.559, 9.841, 4.074], [8.586, 6.349, 4.112], [6.589, 1.363, 13.361], [4.089, 13.707, 8.981], [1.769, 4.005, 9.135], [9.275, 10.561, 8.34], [1.608, 4.869, 3.219], [12.836, 10.959, 7.882], [7.057, 1.634, 9.623], [3.03, 5.925, 11.895], [9.027, 0.71, 4.699], [4.649, 6.698, 1.845], [6.547, 13.793, 6.706], [1.884, 0.937, 11.95], [3.69, 3.325, 0.207]]}}, "structure_relaxed_by_dft": {"cubic_cell_side_angstrom": 14.078, "positions_angstrom": {"As": [[9.386, 8.357, 3.138], [5.427, 6.946, 9.016], [9.529, 12.852, 2.16], [13.477, 8.703, 12.434], [3.703, 7.046, 7.17], [3.216, 8.148, 11.024], [7.388, 11.552, 4.834], [5.067, 0.228, 3.855], [8.582, 4.869, 8.246], [12.494, 1.06, 5.72], [9.681, 12.452, 4.601], [13.402, 7.125, 10.468], [0.279, 14.012, 10.285], [4.021, 9.387, 6.42], [11.328, 9.361, 8.426], [2.967, 0.003, 5.246], [10.707, 1.868, 7.308], [8.432, 6.465, 13.067], [6.521, 13.456, 9.135], [10.577, 9.194, 5.244], [7.938, 9.796, 6.503], [11.025, 1.757, 3.798], [12.18, 1.029, 10.924], [4.851, 10.56, 14.023], [10.98, 13.096, 10.079], [4.399, 12.658, 6.791], [0.58, 10.181, 6.568], [11.963, 2.779, 9.23], [8.646, 7.98, 11.022], [5.236, 8.418, 12.645], [2.185, 6.382, 1.585], [4.873, 2.711, 3.9], [11.769, 13.914, 2.369], [7.991, 1.922, 1.301]], "Ge": [[12.383, 5.326, 13.328], [1.996, 12.648, 12.565], [8.689, 10.066, 14.002], [8.22, 1.162, 11.676], [0.863, 5.235, 11.056], [2.102, 13.423, 2.112], [2.896, 3.002, 2.474], [5.576, 4.315, 6.679], [10.169, 2.483, 0.118], [10.704, 6.723, 5.414], [5.482, 4.866, 0.509], [0.067, 2.685, 8.152], [13.828, 7.844, 4.34]], "Se": [[9.787, 2.931, 11.878], [4.406, 13.676, 1.642], [10.512, 10.847, 1.257], [13.194, 7.298, 0.295], [9.157, 13.066, 11.671], [11.004, 4.542, 1.0], [0.215, 7.789, 6.682], [3.874, 2.766, 6.087], [7.807, 3.592, 6.305], [10.809, 5.612, 7.548], [5.288, 4.548, 9.03], [1.729, 9.343, 12.582], [10.076, 9.534, 12.158], [5.109, 6.265, 5.409], [13.851, 3.063, 5.837], [7.341, 9.685, 3.252], [6.713, 9.447, 11.088], [11.443, 6.007, 11.207], [5.914, 9.941, 7.881], [2.507, 10.344, 8.074], [6.985, 11.724, 13.994], [12.467, 5.968, 3.935], [1.95, 12.196, 4.133], [11.887, 0.82, 0.192], [4.282, 12.141, 12.282], [1.703, 8.328, 2.994], [0.604, 11.668, 10.867], [0.895, 0.406, 8.056], [6.399, 5.287, 12.403], [7.536, 8.065, 0.584], [7.583, 7.034, 7.911], [7.329, 4.214, 1.872], [1.075, 1.484, 2.27], [14.047, 3.745, 12.705], [0.9, 12.134, 0.525], [9.981, 13.759, 7.996], [12.596, 9.874, 4.1], [8.679, 6.327, 4.298], [6.687, 1.34, 13.481], [4.104, 13.669, 8.959], [1.718, 4.083, 9.11], [9.265, 10.527, 8.518], [1.691, 4.84, 3.358], [12.958, 11.118, 8.069], [6.953, 1.661, 9.771], [2.93, 5.958, 11.985], [9.041, 0.742, 4.716], [4.639, 6.753, 1.729], [6.605, 13.787, 6.733], [1.853, 0.856, 11.827], [3.673, 3.336, 0.221]]}}, "run_times": ["melt and quench on a learned NEP in LAMMPS, and an anneal on PET-MAD-S 1.6, 6 runs (98 to 102 atoms): 989 to 1,809 s each on 4 vCPUs (AMD EPYC).", "r²SCAN+rVV10 relaxation in VASP, 6 runs (98 to 102 atoms): 488 to 1,731 s each on 16 vCPUs (AMD EPYC, Intel Xeon).", "r²SCAN response to a field in VASP, 4 runs (98 to 102 atoms): 1,156 to 3,059 s each on 16 vCPUs (AMD EPYC, Intel Xeon).", "r²SCAN+rVV10 force constants in VASP, 4 runs (98 to 102 atoms): 624 to 737 s each on 16 vCPUs (AMD EPYC).", "r²SCAN+rVV10 elastic constants in VASP, 6 runs (98 to 102 atoms): 666 to 1,171 s each on 16 vCPUs (AMD EPYC, Intel Xeon).", "HSE06 levels in VASP, 4 runs (98 to 102 atoms): 275 to 319 s each on 16 vCPUs (AMD EPYC).", "r²SCAN optical spectrum in VASP, 4 runs (98 to 102 atoms): 355 to 596 s each on 16 vCPUs (AMD EPYC, Intel Xeon)."]}